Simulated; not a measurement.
{"formula": "La3Pt8Ge", "space_group": "R3m", "property": "orbital make-up of the electronic states", "method": {"name": "r²SCAN, with Löwdin's projections of the states", "program": "our DFT code", "known_error": "In our tests on 61 crystals, our DFT code and VASP agreed within 0.05 eV on a centre and 1 point on a share nine times in ten, but another choice of orbitals often changes a share by 10 to 60% of itself, and typically moves a centre by 0.1 eV, or by 0.3 for an early metal's d and 0.7 for a metal's p."}, "notes": ["Our DFT code projects the states on free atoms' orbitals, made orthogonal by Löwdin's method, and our own script averages over energy, so counts and shares are approximate.", "A shell's centre is the mean energy of the middle 80% of its filled states, over all its element's atoms, and its marks are the means around their 10% and 90% points. Its count includes its share of the bonds, so a formally empty shell has one too.", "Energies are from the Fermi level, and states are counted down to −12 eV, or −17 for La 5d, Ge 4s and Ge 4p. A shell may have gaps between its marks, so its centre is a mean and needn't be a level. Weight in a distant band can pull a mark far out, and the centre too.", "Densities of states are of both spins, and are converged to about 5%, except beside narrow peaks and in dips. Those at the Fermi level are averaged over about 0.1 eV, so beside a steep edge they take in its tail.", "The rest of the states lies in shells that aren't named, such as most elements' outer s, or in no orbital, as between the atoms. Most metals' empty p shells aren't projected on, so their neighbours' counts and shares take in part of that weight.", "The d shell of La is wide enough to take in part of the neighbours' states, so its weight in the filled states and at the Fermi level can be too high.", "The f shell of La is empty in the free atom, so its count is mixed in from other states, and its weight in the filled states and at the Fermi level depends much on the projection.", "These states are calculated without spin–orbit coupling, which would split Pt 5d."], "structure": {"cell": {"a": 5.535, "c": 27.043}, "sites": [["La", "3a", 0, 0, 0], ["La", "3a", 0, 0, 0.1334], ["La", "3a", 0, 0, 0.5295], ["Pt", "3a", 0, 0, 0.3214], ["Pt", "3a", 0, 0, 0.824], ["Pt", "9b", 0.1615, 0.8385, 0.409], ["Pt", "9b", 0.169, 0.831, 0.9053], ["Ge", "3a", 0, 0, 0.6732]], "relaxed_in": "r²SCAN", "starting_structure": "a calculated one from the Alexandria database"}, "values": {"filled_shells": {"La 5d": {"electrons_per_atom": 2.1, "centre_eV": -3.39, "lower_mark_eV": -6.1, "upper_mark_eV": -0.6}, "La 4f": {"electrons_per_atom": 0.2, "centre_eV": -2.55, "lower_mark_eV": -4.9, "upper_mark_eV": -0.4}, "Pt 5d": {"electrons_per_atom": 8.9, "centre_eV": -3.45, "lower_mark_eV": -5.5, "upper_mark_eV": -1.5}, "Ge 4s": {"electrons_per_atom": 1.6, "centre_eV": -8.4, "lower_mark_eV": -10.2, "upper_mark_eV": -2.1}, "Ge 4p": {"electrons_per_atom": 2.6, "centre_eV": -3.42, "lower_mark_eV": -6.1, "upper_mark_eV": -0.4}}, "states_at_the_fermi_level_per_eV_per_atom": 0.46, "mean_states_per_eV_per_atom_in_ranges_from_the_fermi_level": {"−1.5 to 0 eV": 0.51, "−0.3 to 0 eV": 0.58, "0 to 0.3 eV": 0.35, "0 to 1.5 eV": 0.5}, "shares_at_the_fermi_level_percent": {"Pt 5d": 43, "La 5d": 22, "Ge 4p": 8, "La 4f": 3, "the rest": 24}, "states_at_the_fermi_level_per_eV_per_atom_of_its_element": {"La 5d": 0.4, "La 4f": 0.053, "Pt 5d": 0.29, "Ge 4s": 0.016, "Ge 4p": 0.44}}, "ground_state": {"method": "r²SCAN", "program": "our DFT code", "energy_above_hull_meV_per_atom": 71, "magnetic_order": "none"}, "notes_on_the_results": {"notes": ["Within 1.5 eV of the Fermi level the density of states, per eV and atom and averaged over about 0.1 eV, is highest (0.94) at the lower end of that range. Within 1.5 eV of the Fermi level it is lowest (0.33) at +0.65 eV."]}, "run_times": {"this_property": ["Our DFT code, r²SCAN single point with density of states (12 atoms, 8×8×8 k-mesh, 14×14×14 k-mesh for the density of states): 80 s on 16 vCPUs (AMD EPYC)."]}}